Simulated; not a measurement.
{"formula": "NbFeGa", "space_group": "Imma", "property": "electric field gradients and quadrupole couplings", "method": {"name": "r²SCAN", "program": "dft", "known_error": "In our tests on 74 crystals, none a known magnet or with a U, 83 quadrupole couplings lay typically 10% from the measured ones, but small ones can be far off, and in four salts with nearly degenerate d orbitals Fe's Mössbauer splittings were mostly 1.6 to 3 times too large."}, "notes": ["The gradients are for atoms at rest. Vzz is the tensor's principal value of largest size. A coupling is the size of eQVzz/h, for the isotope's tabulated quadrupole moment Q (Stone, IAEA, INDC(NDS)-0833, 2021).", "The gradients are those of the magnetic state, whose order, uneven filling of the orbitals or slight distortion can give a site a gradient or an asymmetry that the structure's symmetry forbids. Where it makes a site's atoms differ, the largest is given. An NQR line leaves out the hyperfine field of that order, which would split it.", "The remaining notes are on the crystal's structure and ground state.", "r²SCAN puts the magnetic metals Cr, Fe and Co too low in energy beside many of their compounds, so one that has been made can seem unstable, most of all where that element is among its competing phases.", "r²SCAN can give a metal moments that are too large, or that the real one lacks, and can choose the wrong order."], "caution": "Some of these results are doubtful; see the notes after them.", "structure": {"cell": {"a": 4.879, "b": 5.056, "c": 7.01}, "sites": [["Nb", "4e", 0, 0.25, 0.6264], ["Fe", "4c", 0.25, 0.25, 0.25], ["Ga", "4a", 0, 0, 0]], "relaxed_in": "r²SCAN", "starting_structure": "a calculated one from the Alexandria database"}, "values": {"sites": {"Nb": {"Vzz_1e21_V_per_m2": 2.68, "asymmetry": 0.71, "isotope": "93Nb", "quadrupole_coupling_size_MHz": 20.7, "highest_NQR_line_MHz": 3.31}, "Fe": {"Vzz_1e21_V_per_m2": -2.56, "asymmetry": 0.31}, "Ga": {"Vzz_1e21_V_per_m2": 6.37, "asymmetry": 0.43, "Vzz_axis": "at 72° to its shortest bond (to Fe)", "isotope": "69Ga", "quadrupole_coupling_size_MHz": 26.4, "highest_NQR_line_MHz": 13.6}}}, "ground_state": {"method": "r²SCAN", "program": "dft", "energy_above_hull_meV_per_atom": 22, "magnetic_order": "ferromagnetic"}, "notes_on_the_results": {"notes": ["By Löwdin's projections, Ga's p orbital along the axis of Vzz holds 0.75 electrons, and the two across it 0.95 each on average. These counts move charge from anions to cations, so they compare only between sites with like neighbours, and to about 0.03 electron. In our tests such counts followed large changes of a gradient, but not always those of about 10%.", "At Nb and Fe, a coarser mesh of k-points may change the gradient by up to a quarter, or by 0.04 × 10²¹ V/m² where it is small."]}, "run_times": {"this_property": ["r²SCAN single point with electric field gradients, 2 runs (6 atoms, spin-polarised): 43 s (13×13×13 k-mesh) and 88 s (17×17×17 k-mesh) on 16 vCPUs (AMD EPYC).", "r²SCAN single point (6 atoms, 1,024 k-points, spin-polarised): 92 s on 4 vCPUs (AMD EPYC).", "Together these used 41 vCPU-minutes."]}}